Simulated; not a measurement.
{"formula": "BaNi2In", "space_group": "Pmma", "property": "relaxed structure and formation energy", "method": {"name": "r²SCAN", "program": "dft", "known_error": "On alloys and other crystals with few anions or none in our tests, it missed measured formation enthalpies by 0.05 eV per atom and volumes by 1.5% on average. Its competing phases and elements may have used any of our builds. Put on one zero, their energies agreed within 0.13 meV per atom in nine of ten, but about one magnetic run in fifty ended in another state."}, "notes": ["A learned potential took the relaxation's first steps, and DFT finished it. No distortion of lower symmetry was looked for, except any that an order of spins or orbitals brings, so the crystal may be unstable against one.", "The hull is built from a list of measured and predicted phases of these elements, in the same method. Most of those were relaxed by a learned potential and then loosely by DFT, which in a few left the potential's cell as it was.", "In our tests the cohesive energies of 22 transition metals missed by 0.4 eV per atom on average, and a compound carries its elements' errors in proportion.", "The states at the Fermi level are averaged over about 0.1 eV.", "A label such as Ni1 counts that element's sites, in the structure's order.", "The formation energy is relative to bcc Ba, ferromagnetic fcc Ni and tetragonal In.", "Our list of phases has no other structure of this formula, so none was compared."], "structure": {"cell": {"a": 5.501, "b": 4.074, "c": 7.867}, "sites": [["Ba", "2e", 0.25, 0, 0.3093], ["Ni", "2b", 0, 0.5, 0], ["Ni", "2e", 0.25, 0, 0.9366], ["In", "2f", 0.25, 0.5, 0.722]], "relaxed_in": "r²SCAN", "before_relaxation": {"source": "a calculated one from the Open Quantum Materials Database", "space_group": "Pmma", "cell": {"a": 5.486, "b": 4.161, "c": 7.709}, "sites": [["Ba", "2e", 0.25, 0, 0.3096], ["Ni", "2b", 0, 0.5, 0], ["Ni", "2e", 0.25, 0, 0.9259], ["In", "2f", 0.25, 0.5, 0.7078]]}}, "values": {"formation_energy_eV_per_atom": -0.153, "energy_above_hull_meV_per_atom": 137, "cohesive_energy_eV_per_atom": 3.59, "band_gap_eV": 0.0, "states_at_fermi_level_per_eV_per_atom": 0.77, "unenhanced_sommerfeld_coefficient_mJ_per_K2_per_mol_of_atoms": 1.82, "density_g_per_cm3": 6.96, "volume_Å3_per_atom": 22.04, "magnetic_order": "none", "dimensions_of_bonding": 3, "is_polar": false, "nearest_neighbours_Å": {"Ni–Ni": 2.51, "Ni–In": 2.58, "Ba–Ni": 2.93}, "neighbours": {"Ba": "7 Ni (1 at 2.93, 2 at 3.36 and 4 at 3.46 Å) and 4 In at 3.43 Å", "Ni1": "6 Ni (4 at 2.51 and 2 at 2.75 Å), 2 In at 2.58 Å and 4 Ba at 3.46 Å [icosahedron]", "Ni2": "6 Ni (4 at 2.51 and 2 at 2.93 Å), 2 In at 2.65 Å and 3 Ba (1 at 2.93 and 2 at 3.36 Å)", "In": "4 Ni (2 at 2.58 and 2 at 2.65 Å) and 4 Ba at 3.43 Å"}, "lowest_mixture_of_other_formulas": [{"formula": "BaIn", "space_group": "Cmcm", "share_of_atoms": 0.5, "formation_energy_eV_per_atom": -0.579, "structure_is_from": "the Materials Project"}, {"formula": "Ni", "share_of_atoms": 0.5}], "energy_above_that_mixture_meV_per_atom": 137}, "notes_on_the_results": {"notes": ["The strongest bonds, judged by their lengths, form a three-dimensional network only if contacts that aren't among the listed neighbours are counted too, of which the shortest is Ba–In at 3.83 Å.", "Weak moments appear on a coarse mesh of k-points, but not on the finest."]}, "run_times": {"relaxation_and_ground_state": ["The learned potential PET-OMat, first guess at the structure, which DFT may not use (8 atoms): 13 s on 4 vCPUs (AMD EPYC).", "r²SCAN single point, 9 runs (8 atoms): from 14 s (200 k-points, light settings) to 53 s (200 k-points, spin-polarised, light settings) on 4 vCPUs (Intel Xeon), summing to 4.5 min.", "r²SCAN single point, 5 runs (spin-polarised): from 10 s to 59 s (both of those: 8 atoms, 500 k-points) on 16 vCPUs, summing to 2.4 min.", "r²SCAN relaxation, 3 runs (8 atoms): from 22 s (210 k-points, spin-polarised, 6 steps) to 26 s (500 k-points, 4 steps) on 16 vCPUs (Intel Xeon), summing to 71 s.", "r²SCAN single point with band energies (8 atoms, 240 k-points, bands at 240 k-points): 11 s on 16 vCPUs (Intel Xeon).", "Together these used 79 vCPU-minutes."]}}